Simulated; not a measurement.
{"formula": "YMnSi2", "space_group": "P2_1/m", "property": "magnetic ground state among collinear orders", "method": {"name": "r²SCAN", "program": "dft", "known_error": "On metals of V to Ni other than oxides and halides in our tests, it told rightly whether a magnet has a net moment or is an antiferromagnet in 82 of 96, made strong magnets' net moments 14% too large on average, and gave moments to 13 of 22 that have no magnetic order. Its competing phases and elements may have used any of our builds. Put on one zero, their energies agreed within 0.13 meV per atom in nine of ten, but about one magnetic run in fifty ended in another state."}, "notes": ["The moments are spins alone, and a site's is that within a sphere whose radius is about 0.4 of its atom's shortest bond.", "A label such as Si2 counts that element's sites, in the structure's order.", "Plain r²SCAN's moments in the antiferromagnetic metals that we tested were about right where the measured ones are large, but 1 to 2 μB too high where those are about 2 μB or less. Plain r²SCAN also gives moments, small or large, to many metals that have no magnetic order."], "caution": "Some of these results are doubtful; see the notes after them.", "values": {"magnetic_order": "antiferromagnetic", "kind_of_order_is_decided_in_this_method": true, "net_moment_μB_per_formula_unit": 0.0, "site_moments_μB": {"Mn": [2.67, -2.67], "Si2": [0.04, -0.04]}, "list_of_orders": [{"order": "the ground state's order (spins opposed in none of the Mn–Mn pairs at 2.95 Å, all at 4.26 Å and all at 6.60 Å)", "energy_meV_per_magnetic_atom": -187}, {"order": "spins opposed in none of the Mn–Mn pairs at 2.95 Å, all at 4.26 Å and none at 6.60 Å", "energy_meV_per_magnetic_atom": -182}, {"order": "spins opposed in all of the Mn–Mn pairs at 2.95 Å, all at 4.26 Å and all at 6.60 Å", "energy_meV_per_magnetic_atom": -89}, {"order": "spins opposed in all of the Mn–Mn pairs at 2.95 Å, all at 4.26 Å and none at 6.60 Å", "energy_meV_per_magnetic_atom": -72}, {"order": "parallel spins", "energy_meV_per_magnetic_atom": 0}]}, "structure": {"cell": {"a": 4.491, "b": 3.792, "c": 8.274, "beta": 98.83}, "sites": [["Y", "2e", 0.0598, 0.25, 0.1947], ["Mn", "2e", 0.3913, 0.25, 0.6136], ["Si", "2e", 0.4653, 0.25, 0.9099], ["Si", "2e", 0.8575, 0.25, 0.5303]], "relaxed_in": "r²SCAN", "starting_structure": "a calculated one from the Alexandria database"}, "ground_state": {"method": "r²SCAN", "program": "dft", "energy_above_hull_meV_per_atom": 7}, "notes_on_the_results": {"notes": ["By their coarse meshes of k-points, the list's energies can be several meV off.", "The crystal lies 7 meV per atom above another structure of this formula, one built by analogy with a form of SmMnSi₂, in space group Cmcm.", "Spins are parallel out to 3.79 Å, and opposed in all of the Mn–Mn pairs at 4.18 Å and in all at 4.49 Å. The spins form alternating (101) layers, 3.7 Å apart.", "This is the lowest state found from 11 collinear starts. The list's distances and energies, per Mn, are from rougher runs with fewer k-points, on the structure relaxed from parallel spins. With the two compared states relaxed and with the full k-points, this state lies 196 meV per Mn below parallel spins. The list leaves out further states, from −33 up."]}}